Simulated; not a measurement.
{"material": "amorphous AlTaO₄ on Ge₇Sn", "family": "amorphous insulators on silicon, germanium and other cubic channels", "design": {"channel": "Ge7Sn", "host": "Al", "guest": "Ta", "share": 0.5, "nitrogen": 0}, "what": "one periodic stack of amorphous AlTaO₄ and Ge₇Sn(001), with two interfaces", "formula": "Al23Sn12Ta23Ge76O108", "method": "A stack is periodic, with two abrupt interfaces on Ge₇Sn(001), and has no native oxide, interlayer, hydrogen or fixed charge. The insulator has just enough extra anions to take the electrons of the faces' cut bonds. The channel is an unstrained, ordered cell of eight atoms, and not a random alloy. The insulator was melted and quenched between the faces by the learned potential PET-MAD, with every mass set to 25 u, under restraints that keep the channel whole, its back bonds free of anions, the anions apart and the film unpolarised. Then r²SCAN relaxed it for up to about eight steps at one k-point, with the channel's inner planes held, and lined up the two sides by the potentials at their atoms. The insulator's edges are medians over 6 cells of the glass alone, which PET-MAD quenched and r²SCAN relaxed. They are from PBE0 with 1/ε∞ of exact exchange, in one snapshot of PET-MAD's zero-point and 300 K vibrations. The channel's edges are HSE06's at r²SCAN's lattice, with the valence edge raised as spin–orbit coupling raises r²SCAN's. The code is our DFT code, but for the channel's lattice and spin–orbit shift and the glass's ε∞, which are VASP's.", "check_against_measurements": {"summary": "This method failed its check, against internal photoemission from one group on 12 channels and photoemission from seven groups on silicon. Between channels, a change in the insulator's conduction edge over the channel's valence edge was 0.68 eV off (root mean square), where 0.5 was allowed and predicting no change gives 0.70. A change of insulator was 0.69 eV off for electrons, against 0.64, and 0.87 for holes, against 0.92. Without silica, both were about twice as far off as predicting no change. Against internal photoemission, the conduction edges of insulators other than silica lay 0.5 eV too low on silicon, on average, and 0.5 eV too high on germanium. Barriers for holes were 0.7 eV too high on average, and Al₂O₃'s and HfO₂'s on silicon 0.9 to 2.3 eV too high. Nine of the alloy channels weren't compared, SiGe among them. The channel's gap, which the barrier for electrons subtracts, is unchecked, as are the density, the permittivity and the bonds.", "properties": {}}, "caveats": ["The potential feels no long-range field, and it sets where the ions near the interface end up, and so the interface's dipole. Melting eight pairs again in r²SCAN moved their mean barriers by up to 0.7 eV, and the standard errors leave that out.", "A stack has a gap if r²SCAN gives it over 0.3 eV at its one k-point. The others are averaged in, and the mean is unsound if they are the majority.", "By our own rule, a cell is partly crystallised if its cations' strongest Bragg peak is over half a perfect crystal's. Glassy ones have 0.15 to 0.4 of it, and some lie between.", "The hybrid's gaps of these glasses can miss those of real films by about 2 eV either way. Silica's is 9.9 eV against a measured 8.9 (Afanas'ev and Stesmans, 2000)."], "caution": "Some of these results are doubtful; see the notes after them.", "against_photoemission": "This very pair wasn't compared. In the check's Al₂O₃ on Ge₇Sn, the insulator's conduction edge over the channel's valence edge is within 0.1 eV of one group's measured value, and the barrier for holes is 0.97 eV above what follows from that group's gap of the insulator. This design may miss by another amount.", "this_stack": {"electron_barrier_ev": 1.958, "hole_barrier_ev": 4.384, "r2scan_gap_at_one_k_point_ev": 0.697}, "mean_of_all_stacks": {"electron_barrier_ev": 2.465, "hole_barrier_ev": 3.878, "percent_with_a_gap": 80.0}, "partly_crystallised": false, "strongest_bragg_peak_of_the_cations": 0.159, "mean_atom_of_the_channel_faces": {"bonds_to_insulator_anions": 2.188, "bonds_to_insulator_cations": 0.125, "bonds_along_the_face": 0.0, "share_with_under_four_bonds": 0.062}, "largest_force_left_ev_angstrom": 0.311, "quench_ps": 13.8, "structure_from_learned_potential": {"lattice_angstrom": [[11.592, 0.0, 0.0], [0.0, 11.592, 0.0], [0.0, 0.0, 33.609]], "sites_fractional": [["Ge", 0.0175, 0.997, 0.4336], ["Ge", 0.1908, 0.1952, 0.4806], ["Ge", 0.0385, 0.5199, 0.4291], ["Ge", 0.2249, 0.7381, 0.4288], ["Ge", 0.5176, 0.0474, 0.4334], ["Ge", 0.7583, 0.1878, 0.4614], ["Ge", 0.5028, 0.4703, 0.4283], ["Ge", 0.7406, 0.7585, 0.437], ["Ge", 0.1496, 0.3559, 0.3906], ["Sn", 0.3467, 0.1786, 0.396], ["Ge", 0.1311, 0.8825, 0.3853], ["Sn", 0.3819, 0.6249, 0.3884], ["Ge", 0.6529, 0.352, 0.3908], ["Sn", 0.868, 0.1295, 0.3935], ["Ge", 0.6116, 0.8817, 0.3912], ["Sn", 0.8783, 0.6327, 0.3879], ["Ge", 0.0036, 0.2572, 0.3471], ["Ge", 0.259, 0.0097, 0.3468], ["Ge", 0.0073, 0.7603, 0.3435], ["Ge", 0.2467, 0.4954, 0.3449], ["Ge", 0.5059, 0.2599, 0.346], ["Ge", 0.7434, 0.9959, 0.3471], ["Ge", 0.5044, 0.7581, 0.3444], ["Ge", 0.745, 0.4962, 0.3459], ["Ge", 0.125, 0.125, 0.3032], ["Ge", 0.375, 0.375, 0.3032], ["Ge", 0.125, 0.625, 0.3032], ["Ge", 0.375, 0.875, 0.3032], ["Ge", 0.625, 0.125, 0.3032], ["Ge", 0.875, 0.375, 0.3032], ["Ge", 0.625, 0.625, 0.3032], ["Ge", 0.875, 0.875, 0.3032], ["Ge", 0.0041, 0.9959, 0.2615], ["Ge", 0.2459, 0.2541, 0.2615], ["Ge", 0.0041, 0.4959, 0.2615], ["Ge", 0.2459, 0.7541, 0.2615], ["Ge", 0.5041, 0.9959, 0.2615], ["Ge", 0.7459, 0.2541, 0.2615], ["Ge", 0.5041, 0.4959, 0.2615], ["Ge", 0.7459, 0.7541, 0.2615], ["Ge", 0.125, 0.375, 0.217], ["Sn", 0.375, 0.125, 0.217], ["Ge", 0.125, 0.875, 0.217], ["Sn", 0.375, 0.625, 0.217], ["Ge", 0.625, 0.375, 0.217], ["Sn", 0.875, 0.125, 0.217], ["Ge", 0.625, 0.875, 0.217], ["Sn", 0.875, 0.625, 0.217], ["Ge", 0.0041, 0.2541, 0.1725], ["Ge", 0.2459, 0.9959, 0.1725], ["Ge", 0.0041, 0.7541, 0.1725], ["Ge", 0.2459, 0.4959, 0.1725], ["Ge", 0.5041, 0.2541, 0.1725], ["Ge", 0.7459, 0.9959, 0.1725], ["Ge", 0.5041, 0.7541, 0.1725], ["Ge", 0.7459, 0.4959, 0.1725], ["Ge", 0.125, 0.125, 0.1308], ["Ge", 0.375, 0.375, 0.1308], ["Ge", 0.125, 0.625, 0.1308], ["Ge", 0.375, 0.875, 0.1308], ["Ge", 0.625, 0.125, 0.1308], ["Ge", 0.875, 0.375, 0.1308], ["Ge", 0.625, 0.625, 0.1308], ["Ge", 0.875, 0.875, 0.1308], ["Ge", 0.0133, 0.9877, 0.086], ["Ge", 0.2386, 0.2614, 0.0906], ["Ge", 0.9958, 0.5072, 0.0882], ["Ge", 0.2545, 0.7484, 0.0868], ["Ge", 0.5002, 0.9983, 0.0903], ["Ge", 0.7518, 0.2524, 0.0909], ["Ge", 0.5047, 0.4966, 0.0882], ["Ge", 0.7413, 0.7606, 0.0871], ["Ge", 0.1279, 0.3924, 0.0469], ["Sn", 0.3583, 0.1244, 0.0472], ["Ge", 0.139, 0.8649, 0.039], ["Sn", 0.3846, 0.6212, 0.039], ["Ge", 0.6322, 0.3746, 0.0475], ["Sn", 0.8939, 0.1373, 0.0457], ["Ge", 0.6212, 0.8868, 0.0435], ["Sn", 0.8692, 0.6377, 0.0398], ["Ge", 0.0009, 0.2898, 0.0003], ["Ge", 0.2886, 0.9718, 0.9961], ["Ge", 0.0297, 0.7305, 0.9942], ["Ge", 0.2248, 0.5168, 0.9929], ["Ge", 0.5186, 0.2324, 0.01], ["Ge", 0.7269, 0.042, 0.0064], ["Ge", 0.5091, 0.77, 0.9936], ["Ge", 0.7674, 0.4675, 0.0013], ["O", 0.0844, 0.5849, 0.9867], ["Al", 0.4322, 0.9034, 0.8271], ["O", 0.4428, 0.9105, 0.547], ["O", 0.6257, 0.2852, 0.5704], ["O", 0.437, 0.9685, 0.78], ["O", 0.4273, 0.2645, 0.5168], ["Ta", 0.5477, 0.1716, 0.9195], ["Ta", 0.2407, 0.688, 0.9111], ["O", 0.0004, 0.2494, 0.8383], ["O", 0.6446, 0.8338, 0.5994], ["O", 0.0156, 0.1984, 0.636], ["O", 0.9462, 0.1041, 0.8956], ["O", 0.5026, 0.3187, 0.7905], ["O", 0.8297, 0.9236, 0.6379], ["O", 0.9059, 0.6469, 0.8581], ["Al", 0.3344, 0.3311, 0.7917], ["Ta", 0.7954, 0.0402, 0.6769], ["O", 0.6195, 0.124, 0.4635], ["Ta", 0.5499, 0.9661, 0.7394], ["O", 0.3407, 0.7704, 0.7242], ["O", 0.2249, 0.4475, 0.5136], ["O", 0.8393, 0.6861, 0.9357], ["O", 0.8044, 0.1214, 0.7298], ["O", 0.3478, 0.3113, 0.7377], ["Ta", 0.413, 0.1458, 0.6429], ["Al", 0.618, 0.28, 0.8255], ["O", 0.702, 0.5684, 0.8847], ["Ta", 0.5231, 0.2765, 0.7334], ["Ta", 0.3137, 0.8809, 0.6865], ["O", 0.7212, 0.6926, 0.8121], ["O", 0.032, 0.8016, 0.9466], ["O", 0.4941, 0.5054, 0.4818], ["O", 0.0396, 0.5622, 0.6279], ["O", 0.8752, 0.6751, 0.5471], ["Ta", 0.846, 0.5634, 0.5095], ["O", 0.1758, 0.2191, 0.8957], ["O", 0.0602, 0.2698, 0.9515], ["Al", 0.7776, 0.3408, 0.7598], ["O", 0.3994, 0.2432, 0.6011], ["O", 0.7808, 0.1667, 0.6449], ["O", 0.0119, 0.0422, 0.5502], ["Ta", 0.3717, 0.4001, 0.4955], ["Ta", 0.1051, 0.0954, 0.6657], ["O", 0.9433, 0.0713, 0.7844], ["O", 0.7038, 0.4967, 0.954], ["O", 0.2166, 0.8613, 0.5498], ["O", 0.7058, 0.0958, 0.9081], ["O", 0.4988, 0.2352, 0.6779], ["Ta", 0.8986, 0.5367, 0.5967], ["O", 0.3833, 0.196, 0.8995], ["O", 0.8656, 0.241, 0.5654], ["O", 0.5851, 0.8986, 0.8398], ["Ta", 0.932, 0.7691, 0.9005], ["O", 0.9907, 0.8191, 0.5952], ["O", 0.2575, 0.4055, 0.9563], ["Ta", 0.2636, 0.2441, 0.9483], ["Ta", 0.4853, 0.8544, 0.5961], ["O", 0.8173, 0.9019, 0.5478], ["O", 0.7273, 0.2283, 0.7926], ["Ta", 0.3233, 0.9265, 0.5063], ["O", 0.8452, 0.0988, 0.4978], ["O", 0.9926, 0.4886, 0.5512], ["Ta", 0.314, 0.5866, 0.822], ["O", 0.2366, 0.0598, 0.5072], ["O", 0.7591, 0.3106, 0.4924], ["Al", 0.6594, 0.8229, 0.7997], ["Al", 0.0398, 0.5632, 0.8517], ["O", 0.6944, 0.3981, 0.8468], ["O", 0.761, 0.4795, 0.7791], ["O", 0.987, 0.8854, 0.8542], ["O", 0.7435, 0.639, 0.4756], ["O", 0.392, 0.5821, 0.7719], ["O", 0.9638, 0.0427, 0.6933], ["O", 0.9278, 0.3002, 0.7564], ["O", 0.1356, 0.0558, 0.8409], ["O", 0.2851, 0.0437, 0.9474], ["Al", 0.7445, 0.32, 0.5442], ["O", 0.15, 0.0052, 0.619], ["Al", 0.0171, 0.3501, 0.7977], ["O", 0.6115, 0.3166, 0.9159], ["O", 0.3579, 0.9864, 0.8629], ["O", 0.8233, 0.8889, 0.9022], ["O", 0.3317, 0.4314, 0.83], ["O", 0.0799, 0.1288, 0.4513], ["Al", 0.3977, 0.5658, 0.5853], ["O", 0.6615, 0.3476, 0.7246], ["O", 0.9862, 0.9142, 0.4763], ["O", 0.383, 0.7632, 0.8142], ["Al", 0.8525, 0.9418, 0.499], ["O", 0.1547, 0.3682, 0.5906], ["O", 0.4066, 0.8788, 0.9735], ["O", 0.1044, 0.1867, 0.7186], ["O", 0.4233, 0.9935, 0.6983], ["O", 0.2852, 0.8359, 0.9085], ["O", 0.4389, 0.9723, 0.4707], ["O", 0.1312, 0.6301, 0.4481], ["O", 0.5614, 0.7936, 0.7579], ["O", 0.3129, 0.1958, 0.8129], ["Al", 0.1937, 0.3109, 0.7265], ["O", 0.7538, 0.8792, 0.4672], ["O", 0.5646, 0.1285, 0.746], ["O", 0.3004, 0.547, 0.6236], ["Al", 0.7155, 0.4168, 0.9018], ["Ta", 0.8155, 0.8181, 0.5944], ["Al", 0.8336, 0.029, 0.9219], ["Ta", 0.1661, 0.464, 0.6335], ["O", 0.0728, 0.4393, 0.8827], ["O", 0.2672, 0.8091, 0.4736], ["Ta", 0.2719, 0.1287, 0.8588], ["O", 0.8654, 0.4019, 0.6237], ["O", 0.3786, 0.3703, 0.4391], ["O", 0.6169, 0.1374, 0.9809], ["O", 0.955, 0.4985, 0.4742], ["O", 0.0668, 0.259, 0.5184], ["Ta", 0.0921, 0.9272, 0.5753], ["O", 0.1572, 0.5998, 0.8184], ["Al", 0.9505, 0.1656, 0.5298], ["O", 0.2635, 0.1548, 0.6639], ["O", 0.5194, 0.0029, 0.914], ["O", 0.2844, 0.6367, 0.9607], ["O", 0.6539, 0.9729, 0.692], ["Al", 0.7808, 0.0825, 0.7835], ["Ta", 0.9723, 0.0387, 0.8426], ["O", 0.8577, 0.355, 0.9031], ["O", 0.0915, 0.6702, 0.8897], ["Al", 0.6543, 0.0264, 0.8632], ["O", 0.1709, 0.9463, 0.6923], ["O", 0.9491, 0.4773, 0.8181], ["O", 0.6964, 0.9527, 0.7721], ["O", 0.173, 0.3962, 0.6834], ["O", 0.1603, 0.353, 0.7761], ["O", 0.8346, 0.0056, 0.9724], ["Al", 0.1062, 0.3932, 0.5401], ["O", 0.4778, 0.013, 0.6201], ["O", 0.5887, 0.7225, 0.9523], ["Al", 0.6978, 0.6376, 0.9319], ["O", 0.4388, 0.2452, 0.9639], ["Al", 0.3818, 0.9475, 0.9205], ["O", 0.7735, 0.4727, 0.5507], ["Al", 0.4838, 0.3046, 0.5636], ["Ta", 0.0047, 0.2999, 0.8941], ["Ta", 0.7815, 0.5487, 0.8288], ["O", 0.8142, 0.6613, 0.6182], ["Al", 0.8815, 0.2513, 0.6179], ["O", 0.4577, 0.6969, 0.5826], ["Al", 0.4255, 0.7258, 0.7643], ["O", 0.4308, 0.4498, 0.557], ["O", 0.5734, 0.1606, 0.8554], ["O", 0.2298, 0.2007, 0.9995], ["Al", 0.9608, 0.1504, 0.7384], ["O", 0.868, 0.3603, 0.9886], ["O", 0.789, 0.0365, 0.8356], ["O", 0.3592, 0.8274, 0.6369], ["O", 0.3463, 0.6192, 0.8774]]}, "structure_after_r2scan": {"lattice_angstrom": [[11.592, 0.0, 0.0], [0.0, 11.592, 0.0], [0.0, 0.0, 33.609]], "sites_fractional": [["Ge", 0.0183, 0.9774, 0.4332], ["Ge", 0.1929, 0.1678, 0.4826], ["Ge", 0.0411, 0.5012, 0.426], ["Ge", 0.2272, 0.7164, 0.4288], ["Ge", 0.516, 0.0377, 0.4348], ["Ge", 0.7637, 0.1746, 0.4612], ["Ge", 0.5009, 0.4458, 0.428], ["Ge", 0.7407, 0.7337, 0.4366], ["Ge", 0.1509, 0.3459, 0.3877], ["Sn", 0.351, 0.1687, 0.3937], ["Ge", 0.1358, 0.8667, 0.3864], ["Sn", 0.3874, 0.6091, 0.3897], ["Ge", 0.6567, 0.3418, 0.3895], ["Sn", 0.8747, 0.1135, 0.3938], ["Ge", 0.6133, 0.8714, 0.3907], ["Sn", 0.8822, 0.6218, 0.3861], ["Ge", 0.0004, 0.2514, 0.3467], ["Ge", 0.2557, 0.0033, 0.3468], ["Ge", 0.0062, 0.7571, 0.3431], ["Ge", 0.2452, 0.4918, 0.3443], ["Ge", 0.505, 0.2575, 0.3449], ["Ge", 0.7414, 0.9923, 0.3467], ["Ge", 0.4998, 0.7524, 0.3444], ["Ge", 0.7407, 0.4922, 0.3452], ["Ge", 0.125, 0.125, 0.3032], ["Ge", 0.375, 0.375, 0.3032], ["Ge", 0.125, 0.625, 0.3032], ["Ge", 0.375, 0.875, 0.3032], ["Ge", 0.625, 0.125, 0.3032], ["Ge", 0.875, 0.375, 0.3032], ["Ge", 0.625, 0.625, 0.3032], ["Ge", 0.875, 0.875, 0.3032], ["Ge", 0.0041, 0.9959, 0.2615], ["Ge", 0.2459, 0.2541, 0.2615], ["Ge", 0.0041, 0.4959, 0.2615], ["Ge", 0.2459, 0.7541, 0.2615], ["Ge", 0.5041, 0.9959, 0.2615], ["Ge", 0.7459, 0.2541, 0.2615], ["Ge", 0.5041, 0.4959, 0.2615], ["Ge", 0.7459, 0.7541, 0.2615], ["Ge", 0.125, 0.375, 0.217], ["Sn", 0.375, 0.125, 0.217], ["Ge", 0.125, 0.875, 0.217], ["Sn", 0.375, 0.625, 0.217], ["Ge", 0.625, 0.375, 0.217], ["Sn", 0.875, 0.125, 0.217], ["Ge", 0.625, 0.875, 0.217], ["Sn", 0.875, 0.625, 0.217], ["Ge", 0.0041, 0.2541, 0.1725], ["Ge", 0.2459, 0.9959, 0.1725], ["Ge", 0.0041, 0.7541, 0.1725], ["Ge", 0.2459, 0.4959, 0.1725], ["Ge", 0.5041, 0.2541, 0.1725], ["Ge", 0.7459, 0.9959, 0.1725], ["Ge", 0.5041, 0.7541, 0.1725], ["Ge", 0.7459, 0.4959, 0.1725], ["Ge", 0.125, 0.125, 0.1308], ["Ge", 0.375, 0.375, 0.1308], ["Ge", 0.125, 0.625, 0.1308], ["Ge", 0.375, 0.875, 0.1308], ["Ge", 0.625, 0.125, 0.1308], ["Ge", 0.875, 0.375, 0.1308], ["Ge", 0.625, 0.625, 0.1308], ["Ge", 0.875, 0.875, 0.1308], ["Ge", 0.0116, 0.9884, 0.0863], ["Ge", 0.2378, 0.2614, 0.0893], ["Ge", 0.9985, 0.504, 0.0876], ["Ge", 0.254, 0.7485, 0.087], ["Ge", 0.508, 0.9898, 0.0922], ["Ge", 0.7513, 0.2514, 0.0911], ["Ge", 0.506, 0.4944, 0.0889], ["Ge", 0.7475, 0.7555, 0.087], ["Ge", 0.1246, 0.3898, 0.044], ["Sn", 0.3663, 0.1134, 0.053], ["Ge", 0.1381, 0.8657, 0.0388], ["Sn", 0.3852, 0.6195, 0.0405], ["Ge", 0.6268, 0.367, 0.047], ["Sn", 0.8865, 0.1321, 0.046], ["Ge", 0.6228, 0.8777, 0.0446], ["Sn", 0.8713, 0.6301, 0.0375], ["Ge", 0.9933, 0.281, 0.0014], ["Ge", 0.2871, 0.9775, 0.9987], ["Ge", 0.0316, 0.7312, 0.993], ["Ge", 0.2431, 0.5063, 0.9933], ["Ge", 0.5141, 0.2184, 0.0109], ["Ge", 0.7244, 0.0304, 0.0079], ["Ge", 0.5079, 0.7636, 0.9961], ["Ge", 0.7617, 0.4603, 0.0017], ["O", 0.1249, 0.6141, 0.9733], ["Al", 0.4188, 0.8803, 0.8289], ["O", 0.4448, 0.8796, 0.5476], ["O", 0.6209, 0.2491, 0.5704], ["O", 0.4228, 0.9497, 0.7822], ["O", 0.4251, 0.2345, 0.5178], ["Ta", 0.5381, 0.1546, 0.9207], ["Ta", 0.2268, 0.6629, 0.9204], ["O", 0.9878, 0.2282, 0.8398], ["O", 0.6354, 0.8156, 0.6047], ["O", 0.0047, 0.1731, 0.6376], ["O", 0.9344, 0.0848, 0.8973], ["O", 0.4904, 0.2992, 0.7934], ["O", 0.8261, 0.9051, 0.6415], ["O", 0.8946, 0.6307, 0.8582], ["Al", 0.3198, 0.3099, 0.7945], ["Ta", 0.7828, 0.0239, 0.6797], ["O", 0.6216, 0.1162, 0.4631], ["Ta", 0.5357, 0.9468, 0.7421], ["O", 0.3283, 0.7447, 0.7258], ["O", 0.2226, 0.4157, 0.5151], ["O", 0.8322, 0.6678, 0.9358], ["O", 0.792, 0.1044, 0.7318], ["O", 0.3349, 0.2907, 0.7402], ["Ta", 0.4033, 0.123, 0.6447], ["Al", 0.6073, 0.2603, 0.828], ["O", 0.6914, 0.5531, 0.8854], ["Ta", 0.5104, 0.2569, 0.7367], ["Ta", 0.302, 0.8541, 0.6881], ["O", 0.7107, 0.6732, 0.8124], ["O", 0.0157, 0.8034, 0.9463], ["O", 0.4841, 0.4759, 0.4816], ["O", 0.0351, 0.534, 0.6213], ["O", 0.8826, 0.618, 0.5343], ["Ta", 0.8303, 0.5061, 0.5012], ["O", 0.1656, 0.1953, 0.8972], ["O", 0.0458, 0.257, 0.9518], ["Al", 0.7658, 0.3211, 0.7616], ["O", 0.3957, 0.2222, 0.6033], ["O", 0.7699, 0.149, 0.6469], ["O", 0.0037, 0.0071, 0.5495], ["Ta", 0.3655, 0.365, 0.4946], ["Ta", 0.0936, 0.0705, 0.668], ["O", 0.9296, 0.0518, 0.786], ["O", 0.6931, 0.4821, 0.9544], ["O", 0.2181, 0.8382, 0.552], ["O", 0.6971, 0.0818, 0.91], ["O", 0.4865, 0.2086, 0.6815], ["Ta", 0.8922, 0.5072, 0.5892], ["O", 0.3748, 0.1753, 0.8997], ["O", 0.86, 0.2092, 0.5668], ["O", 0.572, 0.8766, 0.8408], ["Ta", 0.9223, 0.754, 0.901], ["O", 0.9814, 0.7913, 0.5936], ["O", 0.25, 0.3789, 0.9605], ["Ta", 0.2532, 0.221, 0.9492], ["Ta", 0.4764, 0.827, 0.598], ["O", 0.8077, 0.8732, 0.5489], ["O", 0.7155, 0.2096, 0.7946], ["Ta", 0.3253, 0.9029, 0.5072], ["O", 0.8404, 0.0766, 0.4983], ["O", 0.9837, 0.4332, 0.5491], ["Ta", 0.295, 0.5663, 0.8239], ["O", 0.2347, 0.0337, 0.5092], ["O", 0.7674, 0.3013, 0.4939], ["Al", 0.648, 0.8032, 0.8011], ["Al", 0.0283, 0.5471, 0.8546], ["O", 0.6824, 0.381, 0.8482], ["O", 0.7514, 0.4606, 0.7803], ["O", 0.9743, 0.8683, 0.855], ["O", 0.7353, 0.5959, 0.4683], ["O", 0.3801, 0.5581, 0.7743], ["O", 0.9517, 0.0231, 0.6965], ["O", 0.9164, 0.2809, 0.7582], ["O", 0.1234, 0.0365, 0.8416], ["O", 0.2845, 0.027, 0.9472], ["Al", 0.7403, 0.2912, 0.5462], ["O", 0.1316, 0.9788, 0.6209], ["Al", 0.0047, 0.3303, 0.8], ["O", 0.5997, 0.2994, 0.9164], ["O", 0.3423, 0.9568, 0.8658], ["O", 0.8056, 0.87, 0.9019], ["O", 0.3133, 0.4106, 0.8324], ["O", 0.0931, 0.1058, 0.4486], ["Al", 0.3952, 0.5368, 0.586], ["O", 0.6488, 0.3268, 0.7268], ["O", 0.9805, 0.8949, 0.4754], ["O", 0.3701, 0.7421, 0.8148], ["Al", 0.8479, 0.9168, 0.4998], ["O", 0.1542, 0.3342, 0.5923], ["O", 0.4087, 0.8752, 0.9772], ["O", 0.0938, 0.1665, 0.72], ["O", 0.4126, 0.966, 0.7001], ["O", 0.2783, 0.8092, 0.919], ["O", 0.438, 0.9601, 0.4723], ["O", 0.1294, 0.6111, 0.4477], ["O", 0.5484, 0.7742, 0.7593], ["O", 0.3028, 0.1723, 0.8151], ["Al", 0.1815, 0.2925, 0.7281], ["O", 0.7476, 0.8455, 0.4706], ["O", 0.5516, 0.1085, 0.7496], ["O", 0.2941, 0.5185, 0.6229], ["Al", 0.7039, 0.4018, 0.9034], ["Ta", 0.8064, 0.8035, 0.5978], ["Al", 0.8216, 0.008, 0.9231], ["Ta", 0.159, 0.4374, 0.6332], ["O", 0.0624, 0.4199, 0.8841], ["O", 0.2701, 0.787, 0.4741], ["Ta", 0.2617, 0.1039, 0.8609], ["O", 0.8577, 0.3803, 0.6216], ["O", 0.3796, 0.3395, 0.4375], ["O", 0.6115, 0.1232, 0.9821], ["O", 0.9528, 0.4595, 0.468], ["O", 0.0683, 0.2207, 0.5196], ["Ta", 0.0878, 0.8979, 0.576], ["O", 0.1388, 0.5799, 0.8184], ["Al", 0.9465, 0.1352, 0.5316], ["O", 0.2524, 0.1298, 0.6643], ["O", 0.5155, 0.9819, 0.9118], ["O", 0.3275, 0.587, 0.9554], ["O", 0.6414, 0.9573, 0.6938], ["Al", 0.7676, 0.063, 0.7861], ["Ta", 0.9599, 0.0224, 0.8443], ["O", 0.8453, 0.338, 0.9038], ["O", 0.0784, 0.6522, 0.8925], ["Al", 0.6392, 0.0019, 0.8674], ["O", 0.1601, 0.9229, 0.6937], ["O", 0.9369, 0.4567, 0.8209], ["O", 0.6847, 0.9328, 0.7733], ["O", 0.1609, 0.3757, 0.6845], ["O", 0.1473, 0.3315, 0.7779], ["O", 0.8249, 0.9825, 0.9732], ["Al", 0.1081, 0.354, 0.5416], ["O", 0.459, 0.988, 0.6209], ["O", 0.5862, 0.714, 0.9546], ["Al", 0.6887, 0.624, 0.9328], ["O", 0.4298, 0.2232, 0.9651], ["Al", 0.3785, 0.9236, 0.9233], ["O", 0.7616, 0.443, 0.5519], ["Al", 0.4797, 0.2774, 0.5644], ["Ta", 0.9919, 0.2822, 0.8959], ["Ta", 0.7715, 0.5305, 0.83], ["O", 0.8089, 0.6413, 0.6086], ["Al", 0.8727, 0.2293, 0.6193], ["O", 0.4556, 0.6685, 0.585], ["Al", 0.4142, 0.7006, 0.7659], ["O", 0.4303, 0.4218, 0.5576], ["O", 0.5634, 0.1397, 0.8566], ["O", 0.2059, 0.1641, 0.9968], ["Al", 0.9496, 0.1313, 0.7404], ["O", 0.8701, 0.3637, 0.9875], ["O", 0.7746, 0.0168, 0.8377], ["O", 0.3506, 0.7992, 0.6388], ["O", 0.3158, 0.6073, 0.8778]]}, "definitions": "The barrier for holes is the channel's valence edge less the insulator's, and that for electrons is the insulator's conduction edge less the channel's. By our own rule, the glass's valence edge passes over one filled level for every 20 anions, which in oxides usually puts it 0.2 to 0.7 eV under the highest, and with nitrogen can put it further. Its conduction edge passes over up to as many empty levels that are spread over fewer than ten atoms.", "notes_on_the_results": {"caveats": ["The channel has next to no gap in this calculation, and any that the real one has would lower the barrier for electrons."]}, "run_times": ["r²SCAN and HSE06 on the channel's crystal in our DFT code (8 atoms): 55 s on 16 vCPUs (Intel Xeon).", "melt, quench and vibrations of the glass with PET-MAD, 6 runs (108 atoms): 1,697 to 1,790 s each on 4 vCPUs (AMD EPYC).", "r²SCAN relaxation of the glass in our DFT code, 6 runs (108 atoms): 125 to 575 s each on 16 vCPUs (AMD EPYC).", "levels of the glass in our DFT code, once with HSE06 and twice with dielectric-dependent PBE0, 6 runs (108 atoms): 189 to 618 s each on 16 vCPUs (AMD EPYC, Intel Xeon).", "melt and quench of the insulator on the channel with PET-MAD, 10 runs (242 atoms): 576 to 2,138 s each on 16 vCPUs (AMD EPYC, Intel Xeon).", "r²SCAN relaxation of the stack in our DFT code, 10 runs (242 atoms): 226 to 485 s each on 16 vCPUs (AMD EPYC, Intel Xeon)."]}